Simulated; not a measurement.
{"formula": "AmSb3O9", "space_group": "Cmcm", "property": "electric field gradients and quadrupole couplings", "method": {"name": "r²SCAN", "program": "dft", "known_error": "In our tests on 74 crystals, none a known magnet or with a U, 83 quadrupole couplings lay typically 10% from the measured ones, but small ones can be far off, and in four salts with nearly degenerate d orbitals Fe's Mössbauer splittings were mostly 1.6 to 3 times too large."}, "notes": ["The gradients are for atoms at rest. Vzz is the tensor's principal value of largest size. A coupling is the size of eQVzz/h, for the isotope's tabulated quadrupole moment Q (Stone, IAEA, INDC(NDS)-0833, 2021). A site's number counts its element's sites in the structure's order.", "Spin–orbit coupling is left out, which can move the gradients at and beside Am and Sb. In our tests it moved some heavy elements' by next to nothing, and Bi's in Bi₂Se₃ by over half.", "The gradients are those of the magnetic state, whose order, uneven filling of the orbitals or slight distortion can give a site a gradient or an asymmetry that the structure's symmetry forbids. Where it makes a site's atoms differ, the largest is given. An NQR line leaves out the hyperfine field of that order, which would split it.", "The remaining notes are on the crystal's structure and ground state.", "Nearly all the compounds of Am from which the hull is built are copies of like elements' compounds, so a missing competing phase is likelier than usual.", "A partly filled 5f shell has several states in r²SCAN, and a calculation can end in one that is up to 0.1 eV per atom above the lowest, with another gap and another ranking of the magnetic orders. In our tests against measurement, r²SCAN bound trivalent americium too weakly, by about 0.8 eV for each Am atom, and tetravalent by 0.4. So it can make americium divalent where it really isn't.", "The ground state's moments on americium are the spins alone, without the orbital moments that spin–orbit coupling brings. In trivalent americium, the usual kind, the orbital moment cancels the spin, so americium may really have no moment.", "r²SCAN puts the filled 5f levels of americium too high and the empty ones too low, so the real gap may be much wider than r²SCAN's, as it was by 1.5 to 2 eV in our tests of three dioxides.", "The ground state's two gaps alone don't show whether spin–orbit coupling has inverted the bands.", "With spin–orbit coupling a gap in r²SCAN is usually too narrow, unless the bands are inverted, so it needn't be nearer the real one than the gap without.", "r²SCAN can choose the wrong magnetic order, or give one to a crystal that really has none."], "caution": "Some of these results are doubtful; see the notes after them.", "structure": {"cell": {"a": 6.547, "b": 8.847, "c": 11.663}, "sites": [["Am", "4c", 0, 0.2571, 0.25], ["Sb", "4a", 0, 0, 0], ["Sb", "8f", 0, 0.3768, 0.5923], ["O", "4c", 0, 0.554, 0.25], ["O", "8f", 0, 0.1622, 0.6177], ["O", "8f", 0, 0.3957, 0.0751], ["O", "16h", 0.1951, 0.1147, 0.0996]], "relaxed_in": "r²SCAN", "starting_structure": "a guess, made by putting other elements into another crystal's structure, with its cell estimated from like compounds, by learned potentials and a fit to DFT's volumes"}, "values": {"sites": {"Am": {"Vzz_1e21_V_per_m2": null}, "Sb1": {"Vzz_1e21_V_per_m2": 3.86, "asymmetry": 0.94, "Vzz_axis": "along a", "isotope": "121Sb", "quadrupole_coupling_size_MHz": 50.7, "highest_NQR_line_MHz": 13.5}, "Sb2": {"Vzz_1e21_V_per_m2": 4.43, "asymmetry": 0.52, "Vzz_axis": "along a (towards a neighbouring O)", "isotope": "121Sb", "quadrupole_coupling_size_MHz": 58.1, "highest_NQR_line_MHz": 16.6}, "O1": {"Vzz_1e21_V_per_m2": -10.0, "asymmetry": 0.93, "isotope": "17O", "quadrupole_coupling_size_MHz": 6.2, "highest_NQR_line_MHz": 1.66}, "O2": {"Vzz_1e21_V_per_m2": 12.0, "asymmetry": 0.67, "isotope": "17O", "quadrupole_coupling_size_MHz": 7.43, "highest_NQR_line_MHz": 2.08}, "O3": {"Vzz_1e21_V_per_m2": -9.28, "asymmetry": 0.57, "isotope": "17O", "quadrupole_coupling_size_MHz": 5.74, "highest_NQR_line_MHz": 1.63}, "O4": {"Vzz_1e21_V_per_m2": -10.6, "asymmetry": 0.92, "isotope": "17O", "quadrupole_coupling_size_MHz": 6.56, "highest_NQR_line_MHz": 1.76}}}, "ground_state": {"method": "r²SCAN", "program": "dft", "energy_above_hull_meV_per_atom": 0, "magnetic_order": "ferromagnetic", "kind_of_order_is_decided_in_this_method": false}, "notes_on_the_results": {"notes": ["In 10²¹ V/m², Vzz comes out as −54.7 (asymmetry 0.21) at Am. That isn't given as a value, since the f shell may be partly filled, and this calculation can't be relied on for which of its orbitals are filled.", "By Löwdin's projections, Sb1's p orbital along the axis of Vzz holds 0.58 electrons, and the two across it 0.57 each on average; Sb2's p orbital along the axis of Vzz holds 0.59 electrons, and the two across it 0.58 each on average. These counts move charge from anions to cations, so they compare only between sites with like neighbours, and to about 0.03 electron. In our tests an imbalance of under 0.2 electron followed the gradient poorly.", "Where the asymmetry is near 1, Vzz's sign and axis say little.", "The remaining notes are on the crystal's structure and ground state.", "The magnetic order is undecided, since the lowest states are too close to rank with confidence.", "The gap depends on the order: in r²SCAN and on the same k-points, another state, with opposed spins and no net moment, has a gap that is 0.07 eV wider."]}, "run_times": {"this_property": ["r²SCAN single point with electric field gradients (26 atoms, 144 k-points, spin-polarised): 66 s on 16 vCPUs (Intel Xeon).", "r²SCAN single point (26 atoms, 144 k-points, spin-polarised): 79 s on 16 vCPUs (Intel Xeon).", "Together these used 39 vCPU-minutes."]}}